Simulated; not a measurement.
{"property": "core-level binding energies and their shifts (XPS)", "surface": "bare Mo(110)", "species": "RuCpEt(CO)2 (dicarbonyl(cyclopentadienyl)(ethyl)ruthenium), adsorbed whole. Its Ru is bonded to 1 Mo of the surface; 1 of its C is bonded to 2 Mo of the surface; 1 of its C is bonded to 3 Mo of the surface; 1 of its O is bonded to 1 Mo of the surface; 1 of its O is bonded to 2 Mo of the surface; 1 of its H is bonded to 1 Mo of the surface; 1 of its C is bonded to 1 Mo of the surface.", "structure_from": "r²SCAN+rVV10 in our DFT code relaxed it, after a search with a learned potential. It's the lowest structure found in which the adsorbate stays whole, and its reactions, which may lead lower, weren't searched for. In that functional it lies at -4.31 eV from the clean slab and the free adsorbate.", "series": ["Core levels after adsorption of compounds of Ru on bare Mo(110), changing the ligands", "Core levels after adsorption of RuCpEt(CO)2 on the close-packed faces of bare metals, changing the metal", "Core levels after adsorption of RuCpEt(CO)2 on the metals, nitrides and oxides that meet in selective deposition, changing the surface"], "slab": "The slab was cut from the bulk crystal, with 4 atomic layers. The lowest 2 are held at the bulk's places. Here its cell has 64 Mo, Ru, 9 C, 10 H and 2 O in all, on 1.12 nm², which makes 0.89 of the added species per nm².", "definition": "A binding energy is the energy that takes one electron out of that atom's core shell, with the other electrons relaxed and the nuclei held, as in the main line of an X-ray photoelectron spectrum (XPS). It counts from the Fermi level. For a shift from a gas, the clean face's work function is added. A shift is this line less the other, so that a positive one is a higher binding energy. Its initial-state part is the change in the depth of the shell's Kohn–Sham level without a hole, and its final-state part is the rest, which is negative where the hole is better screened. Satellites, multiplets and vibrations are left out.", "method": "Plane-wave PAW DFT in VASP 6.6.1, in r²SCAN, RPBE and PBEsol, all on that one structure, with a cutoff of 450 eV, real-space projectors, Gaussian smearing of 0.15 eV, a Γ-centred 3×3 mesh, and the Coulomb kernel cut off across the vacuum. The PAW files are Mo_sv, Ru, C, H and O. Each energy is the difference of two self-consistent total energies, with and without the hole (ΔSCF). The hole is spherical and has no spin, and the rest of the core is frozen. The runs have no spin. The electron goes to the Fermi level. Our own classical correction, for a charge and its mirror image with the calculated dipole, takes out the repulsion of the hole's periodic images. Charges are Bader's, from critic2, and count the hole's own. They're only a rough guide to a shift, since a hole makes its atom's basin swell, and the border between two atoms of one element moves easily. So a species' gain of Bader electrons overstates what the hole draws from the slab, most of all where its atom is bonded to the surface. A bond here is a distance within about 0.4 Å of the sum of two covalent radii.", "scale": "The calculation gives only differences, so each functional is made to match one measured line of each element, which no shift depends on: Ru 3d5/2 at 280 eV from the Fermi level in ruthenium (as given by the X-Ray Data Booklet); O 1s at 539.9 eV in H2O gas (as given by Ozaki et al., 2016); C 1s at 290.84 eV in CH4 gas (as given by Wang and Chong, 2025); Mo 3d5/2 at 227.9 eV from the Fermi level in molybdenum (as given by the X-Ray Data Booklet).", "known_errors": "Our lab check was on faces of metals, clean and with atoms or small molecules. r²SCAN missed 19 measured shifts of the substrate's own top atoms by 0.07 eV on average, or 20% of their mean size (RPBE by 0.06 eV and PBEsol by 0.06 eV), and by 0.1 at most, and had the right sign in 15 of the 15 of 0.2 eV or more. It missed 34 binding energies by 0.20 eV on average, or 0.05% (RPBE by 0.26 eV and PBEsol by 0.27 eV), and by 0.7 at most. In a change of those from one species or surface to another it missed by 0.29 eV, or 23% of the changes' mean size. That met our own marks. It had no case like this one, with such a species on this sort of substrate, so these values' errors may be larger. A transition metal's own line in a compound is less sure: r²SCAN missed 6 measured shifts of Ti, Cr, Fe and Co between gases by 0.45 eV on average, or 18% (HSE06 by 0.30 eV). The scale of Ru is set in a metallic crystal, and carries over to other materials less well. On such scales r²SCAN's binding energies of gases were off from measurements by -0.1 to +0.1 eV for Sn, -1.2 to -0.3 eV for Ti, -1.1 to -0.3 eV for Cr, +0.3 to +0.4 eV for Fe and +0.2 to +0.9 eV for Co (at most 0.3%), and no other element was tested. A distance between such a line and another element's has that error too, and shifts between like compounds should be surer. On the molecules by which we chose the PAW files, r²SCAN's shifts differed on average from those of all-electron PySCF, whose whole core relaxes, by 0.34 eV for Ru (5%; 3 molecules; 0.07 eV in the final-state part alone), 0.03 eV for O (2%; 8 molecules; 0.05 eV in the final-state part alone), 0.05 eV for C (1%; 10 molecules; 0.03 eV in the final-state part alone) and 0.17 eV for Mo (3%; 4 molecules; 0.04 eV in the final-state part alone). In tests on Al, Cu or Ru, a line moved by 0.02 eV on average and 0.07 at most with the holes twice as far apart, at the same coverage (6 holes, in PBEsol); by 0.01 eV on average and 0.02 at most with a finer k-mesh (6 holes, in PBEsol); by 0.04 eV on average and 0.14 at most with a cutoff of 600 eV and exact projectors (6 holes, in r²SCAN). At the top of a tall species the holes' distance moved one by 0.11 eV. No thicker slab of a metal was tested. No shift of a surface species from a free molecule was checked against measurements, and such a one also has the error of the face's vacuum level. The lines are for this coverage, and include the field of the species in the other cells. In three PBEsol tests outside metals, a quarter of the coverage moved a line by 0.14 to 0.37 eV, or 14 to 27% of the species' change to the vacuum level. A line also depends on its structure: bonds 0.02 Å shorter moved one molecule's Hf 4f by 0.22 eV.", "substrate": {"about": "Its own lines are of a hole in a supercell of 64 atoms of the bulk crystal, at the slab's calculated lattice. The scales' crystals have lattices of their own, so even a pure metal's line can differ a little from the one that sets its scale.", "binding_energy_eV": {"Mo 3d5/2": {"r²SCAN": 227.9, "RPBE": 227.9, "PBEsol": 227.9}}, "clean_face's_work_function_eV": {"r²SCAN": 4.63, "RPBE": 4.45, "PBEsol": 4.74}, "work_function_with_the_species_in_r²SCAN_eV": 3.72}, "lines": [{"line": "Ru 3d5/2", "atom": "Ru1", "which_is": "Ru in RuCpEt(CO)2, bonded to 8 C, and to Mo of the surface", "atoms_like_it_with_itself": 1, "bond_lengths_ang": {"C": "2.05 to 2.30", "surface Mo": [2.73]}, "height_over_the_clean_face's_outermost_heavy_atom_ang": 2.4, "binding_energy_eV": {"r²SCAN": 280.58, "RPBE": 280.54, "PBEsol": 280.5}, "shifts": [{"from": "free RuCpEt(CO)2's Ru bonded to 8 C", "eV": {"r²SCAN": -2.06, "RPBE": -2.08, "PBEsol": -1.85}, "initial-state_part_in_r²SCAN_eV": 0.78, "final-state_part_in_r²SCAN_eV": -2.84}], "in_r²SCAN": {"bader_charge_without_and_with_the_hole_e": [0.51, 0.17], "species'_gain_of_bader_electrons_with_the_hole": 0.97, "correction_for_the_hole's_images_already_included_eV": 0.0}}, {"line": "O 1s", "atom": "O2", "which_is": "O in RuCpEt(CO)2, bonded to C, and to 2 Mo of the surface", "atoms_like_it_with_itself": 1, "bond_lengths_ang": {"C": [1.34], "surface Mo": [2.19, 2.25]}, "height_over_the_clean_face's_outermost_heavy_atom_ang": 1.8, "binding_energy_eV": {"r²SCAN": 531.38, "RPBE": 531.41, "PBEsol": 531.6}, "shifts": [{"from": "free RuCpEt(CO)2's O bonded to C", "eV": {"r²SCAN": -2.76, "RPBE": -2.75, "PBEsol": -2.46}, "initial-state_part_in_r²SCAN_eV": 0.32, "final-state_part_in_r²SCAN_eV": -3.08}], "in_r²SCAN": {"bader_charge_without_and_with_the_hole_e": [-1.17, -0.77], "species'_gain_of_bader_electrons_with_the_hole": 0.81, "correction_for_the_hole's_images_already_included_eV": 0.0}}, {"line": "C 1s", "atom": "C3", "which_is": "C in RuCpEt(CO)2, bonded to O and Ru, and to 3 Mo of the surface", "atoms_like_it_with_itself": 1, "bond_lengths_ang": {"O": [1.34], "Ru": [2.05], "surface Mo": [2.05, 2.23, 2.38]}, "height_over_the_clean_face's_outermost_heavy_atom_ang": 1.4, "binding_energy_eV": {"r²SCAN": 284.64, "RPBE": 284.72, "PBEsol": 284.93}, "shifts": [{"from": "free RuCpEt(CO)2's C bonded to O and Ru", "eV": {"r²SCAN": -3.41, "RPBE": -3.21, "PBEsol": -3.0}, "initial-state_part_in_r²SCAN_eV": 0.07, "final-state_part_in_r²SCAN_eV": -3.48}], "in_r²SCAN": {"bader_charge_without_and_with_the_hole_e": [-0.07, -0.64], "species'_gain_of_bader_electrons_with_the_hole": 1.06, "correction_for_the_hole's_images_already_included_eV": 0.0}}, {"line": "O 1s", "atom": "O4", "which_is": "O in RuCpEt(CO)2, bonded to C, and to Mo of the surface", "atoms_like_it_with_itself": 1, "bond_lengths_ang": {"C": [1.26], "surface Mo": [2.18]}, "height_over_the_clean_face's_outermost_heavy_atom_ang": 2.2, "binding_energy_eV": {"r²SCAN": 530.89, "RPBE": 530.9, "PBEsol": 531.06}, "shifts": [{"from": "free RuCpEt(CO)2's O bonded to C", "eV": {"r²SCAN": -3.28, "RPBE": -3.28, "PBEsol": -3.02}, "initial-state_part_in_r²SCAN_eV": -0.24, "final-state_part_in_r²SCAN_eV": -3.04}], "in_r²SCAN": {"bader_charge_without_and_with_the_hole_e": [-1.19, -0.78], "species'_gain_of_bader_electrons_with_the_hole": 0.86, "correction_for_the_hole's_images_already_included_eV": 0.0}}, {"line": "C 1s", "atom": "C5", "which_is": "C in RuCpEt(CO)2, bonded to O and Ru, and to 2 Mo of the surface", "atoms_like_it_with_itself": 1, "bond_lengths_ang": {"O": [1.26], "Ru": [2.14], "surface Mo": [2.04, 2.23]}, "height_over_the_clean_face's_outermost_heavy_atom_ang": 1.7, "binding_energy_eV": {"r²SCAN": 284.69, "RPBE": 284.72, "PBEsol": 284.94}, "shifts": [{"from": "free RuCpEt(CO)2's C bonded to O and Ru", "eV": {"r²SCAN": -3.37, "RPBE": -3.23, "PBEsol": -3.01}, "initial-state_part_in_r²SCAN_eV": -0.02, "final-state_part_in_r²SCAN_eV": -3.35}], "in_r²SCAN": {"bader_charge_without_and_with_the_hole_e": [0.17, -0.47], "species'_gain_of_bader_electrons_with_the_hole": 1.05, "correction_for_the_hole's_images_already_included_eV": 0.0}}, {"line": "C 1s", "atom": "C6", "which_is": "C in RuCpEt(CO)2, bonded to 2 H, C and Ru, and to Mo of the surface", "atoms_like_it_with_itself": 1, "bond_lengths_ang": {"H": [1.09, 1.17], "C": [1.52], "Ru": [2.14], "surface Mo": [2.47]}, "height_over_the_clean_face's_outermost_heavy_atom_ang": 2.7, "binding_energy_eV": {"r²SCAN": 284.0, "RPBE": 284.07, "PBEsol": 284.17}, "shifts": [{"from": "free RuCpEt(CO)2's C bonded to 2 H, C and Ru", "eV": {"r²SCAN": -0.79, "RPBE": -0.88, "PBEsol": -0.69}, "initial-state_part_in_r²SCAN_eV": 1.64, "final-state_part_in_r²SCAN_eV": -2.43}], "in_r²SCAN": {"bader_charge_without_and_with_the_hole_e": [-0.23, -1.07], "species'_gain_of_bader_electrons_with_the_hole": 0.75, "correction_for_the_hole's_images_already_included_eV": -0.01}}, {"line": "C 1s", "atom": "C7", "which_is": "C in RuCpEt(CO)2, bonded to H, 2 C and Ru", "atoms_like_it_with_itself": 5, "bond_lengths_ang": {"H": [1.08], "C": [1.42, 1.43], "Ru": [2.25]}, "height_over_the_clean_face's_outermost_heavy_atom_ang": 3.5, "binding_energy_eV": {"r²SCAN": 284.78, "RPBE": 284.76, "PBEsol": 284.83}, "shifts": [{"from": "free RuCpEt(CO)2's C bonded to H, 2 C and Ru", "eV": {"r²SCAN": -1.35, "RPBE": -1.44, "PBEsol": -1.28}, "initial-state_part_in_r²SCAN_eV": 0.81, "final-state_part_in_r²SCAN_eV": -2.16}], "in_r²SCAN": {"bader_charge_without_and_with_the_hole_e": [-0.15, -1.22], "species'_gain_of_bader_electrons_with_the_hole": 0.75, "range_of_the_like_atoms'_initial-state_shifts_from_this_one_eV": [-0.04, 0.11], "correction_for_the_hole's_images_already_included_eV": -0.02}}, {"line": "C 1s", "atom": "C8", "which_is": "C in RuCpEt(CO)2, bonded to 3 H and C", "atoms_like_it_with_itself": 1, "bond_lengths_ang": {"H": [1.09, 1.09, 1.1], "C": [1.52]}, "height_over_the_clean_face's_outermost_heavy_atom_ang": 3.5, "binding_energy_eV": {"r²SCAN": 284.62, "RPBE": 284.64, "PBEsol": 284.59}, "shifts": [{"from": "free RuCpEt(CO)2's C bonded to 3 H and C", "eV": {"r²SCAN": -0.88, "RPBE": -0.99, "PBEsol": -0.83}, "initial-state_part_in_r²SCAN_eV": 1.03, "final-state_part_in_r²SCAN_eV": -1.91}], "in_r²SCAN": {"bader_charge_without_and_with_the_hole_e": [0.02, -1.12], "species'_gain_of_bader_electrons_with_the_hole": 0.61, "correction_for_the_hole's_images_already_included_eV": -0.05}}, {"line": "Mo 3d5/2", "atom": "Mo9", "which_is": "surface Mo bonded to H and 10 Mo, and to 2 C and Ru of the species", "atoms_like_it_with_itself": 1, "bond_lengths_ang": {"H": [1.93], "Mo": "2.65 to 3.30", "species C": [2.38, 2.47], "species Ru": [2.73]}, "height_over_the_clean_face's_outermost_heavy_atom_ang": 0.3, "binding_energy_eV": {"r²SCAN": 228.13, "RPBE": 228.1, "PBEsol": 228.1}, "shifts": [{"from": "the substrate's own line", "eV": {"r²SCAN": 0.24, "RPBE": 0.2, "PBEsol": 0.2}, "initial-state_part_in_r²SCAN_eV": 0.38, "final-state_part_in_r²SCAN_eV": -0.14}], "in_r²SCAN": {"bader_charge_without_and_with_the_hole_e": [0.49, 0.03], "correction_for_the_hole's_images_already_included_eV": 0.0}}, {"line": "Mo 3d5/2", "atom": "Mo10", "which_is": "surface Mo bonded to 10 Mo, and to O and C of the species", "atoms_like_it_with_itself": 2, "bond_lengths_ang": {"Mo": "2.62 to 3.18", "species O": [2.18], "species C": [2.23]}, "height_over_the_clean_face's_outermost_heavy_atom_ang": 0.0, "binding_energy_eV": {"r²SCAN": 227.8, "RPBE": 227.79, "PBEsol": 227.79}, "shifts": [{"from": "the substrate's own line", "eV": {"r²SCAN": -0.1, "RPBE": -0.11, "PBEsol": -0.1}, "initial-state_part_in_r²SCAN_eV": 0.02, "final-state_part_in_r²SCAN_eV": -0.12}], "in_r²SCAN": {"bader_charge_without_and_with_the_hole_e": [0.34, -0.12], "correction_for_the_hole's_images_already_included_eV": 0.0}}, {"line": "Mo 3d5/2", "atom": "Mo11", "which_is": "surface Mo bonded to 10 Mo, and to C of the species", "atoms_like_it_with_itself": 2, "bond_lengths_ang": {"Mo": "2.62 to 3.25", "species C": [2.05]}, "height_over_the_clean_face's_outermost_heavy_atom_ang": 0.0, "binding_energy_eV": {"r²SCAN": 227.56, "RPBE": 227.55, "PBEsol": 227.54}, "shifts": [{"from": "the substrate's own line", "eV": {"r²SCAN": -0.34, "RPBE": -0.34, "PBEsol": -0.35}, "initial-state_part_in_r²SCAN_eV": -0.33, "final-state_part_in_r²SCAN_eV": -0.01}], "in_r²SCAN": {"bader_charge_without_and_with_the_hole_e": [0.24, -0.24], "range_of_the_like_atoms'_initial-state_shifts_from_this_one_eV": [0.0, 0.21], "correction_for_the_hole's_images_already_included_eV": 0.0}}, {"line": "Mo 3d5/2", "atom": "Mo12", "which_is": "surface Mo bonded to 10 Mo, and to O of the species", "atoms_like_it_with_itself": 1, "bond_lengths_ang": {"Mo": "2.66 to 3.21", "species O": [2.25]}, "height_over_the_clean_face's_outermost_heavy_atom_ang": 0.1, "binding_energy_eV": {"r²SCAN": 227.89, "RPBE": 227.86, "PBEsol": 227.87}, "shifts": [{"from": "the substrate's own line", "eV": {"r²SCAN": -0.01, "RPBE": -0.03, "PBEsol": -0.02}, "initial-state_part_in_r²SCAN_eV": 0.15, "final-state_part_in_r²SCAN_eV": -0.16}], "in_r²SCAN": {"bader_charge_without_and_with_the_hole_e": [0.24, -0.19], "correction_for_the_hole's_images_already_included_eV": 0.0}}], "agreement_of_the_functionals": {"shifts_whose_sign_they_agree_on": 10, "shifts_whose_sign_they_disagree_on": 0, "other_shifts_within_0.1_eV_of_zero_in_one_or_more": 2, "their_mean_span": "0.18 eV, or 12% of the shifts' mean size"}, "clean_face's_top_atoms'_binding_energies_in_r²SCAN_eV": ["Mo bonded to 10 Mo, 0.0 Å deep: 227.71", "Mo bonded to 14 Mo, 2.1 Å deep: 228.03"], "structure": {"about": "In Å, with z along the outward normal. The atoms with lines are numbered, and the rest of the species and the slab's nearest atoms follow.", "cell_ang": [[10.891, 0.0, 0.0], [-3.63, 10.268, 0.0], [0.0, 0.0, 22.0]], "atoms": ["Ru1 0.00 0.00 0.00", "O2 3.01 0.47 -0.64", "C3 1.74 0.32 -1.05", "O4 -2.70 1.36 -0.25", "C5 -1.94 0.49 -0.76", "C6 0.00 2.12 0.31", "C7 0.94 -1.72 1.11", "C8 1.18 2.71 1.05", "Mo9 0.14 1.71 -2.13", "Mo10 -2.74 1.80 -2.38", "Mo11 1.00 -0.96 -2.48", "Mo12 3.77 -0.83 -2.30", "C 1.06 -0.52 1.88", "C -0.45 -2.03 0.99", "C -1.18 -1.03 1.69", "C -0.26 -0.11 2.24", "H 1.98 -0.04 2.15", "H 1.75 -2.28 0.69", "H -0.87 -2.88 0.48", "H -2.26 -0.96 1.75", "H -0.52 0.77 2.81", "H 1.13 3.81 1.05", "H 2.14 2.43 0.62", "H 1.18 2.39 2.10", "H -0.17 2.84 -0.60", "H -0.94 2.32 0.82", "Mo -1.71 -0.82 -2.31", "Mo 2.77 1.77 -2.39", "Mo -0.82 4.31 -2.46", "Mo 1.92 -3.41 -2.43", "Mo -5.35 1.75 -2.46", "Mo 0.05 -2.16 -4.61", "Mo 6.42 -0.83 -2.44", "Mo -3.57 4.34 -2.42", "Mo 4.60 -3.36 -2.41", "Mo -1.70 3.00 -4.54", "Mo 1.89 0.46 -4.57", "Mo -3.53 0.43 -4.56", "Mo 4.61 0.45 -4.55", "Mo 2.82 -2.12 -4.57", "Mo -0.82 0.45 -4.53", "Mo 1.00 3.01 -4.57", "Mo -0.81 -3.43 -2.45", "Mo -4.45 3.01 -4.57", "Mo 5.52 -2.11 -4.55", "Mo 1.91 4.28 -2.44"]}, "run_times": ["the ground state of a slab in VASP, in PBEsol and then RPBE and then r²SCAN (86 atoms): 3,593 s on 16 vCPUs (AMD EPYC).", "a core hole of a slab in VASP, in PBEsol and then RPBE and then r²SCAN, 12 runs (86 atoms): 2,294 to 4,583 s each on 16 vCPUs (AMD EPYC, Intel Xeon)."]}